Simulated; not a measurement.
{"material": "amorphous Si₈₈H₁₂ at 2.144 g/cm³", "nominal_atomic_percent": {"H": 12.0, "Si": 88.0}, "how_its_cells_were_made": "Learned potentials (NEPs) cooled 6 melts of about 109 atoms (starting temperature 2100 to 2400 K) at 4.5 to 21 K/ps, at the stated density. Of several coolings of each, the amorphous one of lowest energy was annealed by the learned potential PET-MAD. The amorphous ones were 6 from NEP89. VASP, in r²SCAN+rVV10 without spin, then relaxed each glass's atoms at 0 K. Springs hindered gas molecules from forming while it was hot. The density is an input. So fast a quench leaves far more dangling bonds than a real film has, and the composition may really crystallise or unmix.", "cell": "Number 3 of 6. One cell's values scatter about the glass's.", "atoms_in_the_cell": {"H": 14, "Si": 98}, "structure": {"method": "A learned potential's quench, last relaxed in r²SCAN+rVV10 by our DFT code.", "cubic_cell_side_angstrom": 12.892, "positions_angstrom": {"H": [[9.19, 3.63, 4.08], [6.87, 7.36, 7.84], [5.09, 4.73, 4.59], [7.08, 1.25, 11.14], [7.67, 1.09, 0.95], [4.43, 0.07, 3.49], [7.27, 3.56, 4.84], [6.96, 6.67, 5.55], [7.1, 8.64, 12.4], [10.04, 2.73, 7.16], [8.67, 7.01, 7.16], [5.2, 6.57, 6.82], [12.79, 6.85, 12.17], [5.38, 2.17, 5.31]], "Si": [[0.52, 4.72, 1.38], [7.21, 12.81, 8.22], [2.9, 7.1, 0.48], [11.92, 9.38, 2.33], [4.52, 10.45, 1.59], [9.56, 12.07, 10.72], [2.42, 2.47, 6.95], [7.58, 0.34, 4.15], [4.72, 4.6, 3.14], [2.05, 2.22, 4.7], [0.8, 0.29, 4.21], [10.48, 9.45, 0.34], [12.17, 9.08, 9.52], [5.37, 10.12, 7.89], [9.59, 5.38, 0.34], [4.97, 4.16, 12.56], [8.94, 10.06, 9.61], [8.69, 10.97, 7.37], [0.69, 6.5, 7.53], [2.98, 2.83, 12.0], [12.78, 3.39, 9.83], [9.46, 2.73, 8.56], [12.17, 0.44, 7.65], [6.87, 0.25, 1.91], [6.78, 7.93, 4.78], [4.4, 6.74, 9.83], [1.67, 10.21, 6.35], [7.23, 2.23, 7.8], [3.89, 7.02, 6.29], [11.33, 9.02, 7.23], [10.04, 7.17, 6.62], [11.97, 3.94, 5.86], [10.47, 2.35, 0.22], [5.44, 2.92, 9.34], [6.24, 11.1, 11.62], [2.72, 9.37, 0.52], [10.54, 10.75, 5.88], [6.76, 10.88, 1.05], [11.64, 12.79, 5.43], [6.63, 9.64, 9.84], [1.18, 5.99, 3.25], [10.16, 10.59, 3.5], [1.19, 11.94, 8.0], [10.61, 0.81, 9.42], [6.45, 4.21, 1.54], [11.16, 4.17, 1.61], [1.83, 4.42, 10.67], [8.4, 7.67, 3.12], [3.4, 2.71, 2.86], [9.94, 0.04, 3.73], [3.56, 12.43, 0.73], [7.66, 6.0, 10.71], [5.99, 11.64, 5.12], [1.14, 10.28, 2.06], [2.51, 5.15, 6.85], [10.33, 8.56, 10.92], [10.27, 6.69, 4.31], [11.91, 1.69, 11.21], [3.38, 9.0, 7.45], [7.72, 6.2, 1.47], [12.42, 7.61, 3.85], [10.77, 11.72, 12.73], [2.87, 8.46, 9.64], [4.26, 10.47, 3.9], [4.65, 0.88, 2.23], [11.45, 5.55, 7.44], [0.23, 0.98, 2.02], [0.3, 8.31, 6.02], [4.65, 6.43, 12.11], [6.75, 3.85, 11.08], [1.15, 4.41, 4.95], [3.89, 1.27, 10.28], [4.14, 12.08, 11.41], [2.63, 10.25, 11.14], [10.82, 0.5, 1.55], [8.31, 3.37, 12.86], [3.12, 0.55, 8.13], [0.15, 2.59, 7.57], [10.78, 4.59, 9.46], [4.45, 8.09, 4.23], [0.63, 10.97, 10.09], [6.53, 7.38, 9.29], [1.25, 12.23, 0.81], [9.95, 6.17, 11.03], [6.87, 2.26, 5.43], [1.71, 2.71, 1.23], [7.39, 12.79, 10.58], [1.1, 5.97, 12.36], [3.43, 6.57, 2.7], [5.11, 12.34, 7.27], [3.61, 4.69, 9.02], [12.81, 12.44, 11.78], [6.99, 9.82, 6.21], [8.68, 9.65, 1.87], [10.51, 4.31, 3.95], [0.85, 7.35, 9.66], [2.01, 11.11, 4.17], [6.78, 7.19, 12.53]]}}, "density": {"method": "It's an input.", "g_per_cm3": 2.14}, "pressure": {"method": "The static pressure at that density, in r²SCAN+rVV10 by our DFT code.", "known_error": "It was within 1.5 GPa of VASP's in 19 films. It depends on the quench, and isn't a prediction of a deposited film's stress.", "gpa": -0.7}, "thermal_conductivity": {"method": "Calculated by the harmonic theory of Allen and Feldman, in r²SCAN+rVV10 without spin, by our plane-wave PAW DFT code. That relaxed the cell's atoms again at its volume, to 0.003 eV/Å, and found its force constants by perturbation theory, at 500 eV and the k-point (¼, ¼, ¼). They were interpolated to 4×4×4 wavevectors. The long-ranged forces of the Born charges are left out in this cell, where the filled and empty levels at that k-point, which may be a defect's, lie within 0.5 eV, and the levels there are smeared by 0.05 eV. A mode's diffusivity sums its couplings to the others by the heat flux, and we gave that sum's delta function a Gaussian's standard deviation of 1.1 meV, which is four spacings of the lower half of the modes. The modes have Bose–Einstein statistics, and the structure is frozen at every temperature. Anharmonicity, the long free paths of sound waves, any electrons' heat and a film's interfaces are left out.", "known_error": "It failed its check, and can read far too low. For 17 films of silicon nitride, silicon and carbon at room temperature, it gave a median 0.7 of the measured value, and 0.4 to 1.0 for eight in ten. It told them apart no better than one constant does. Hydrogenated silicon came out at a third of the measured value, and a bulk diamond-like carbon at under a tenth. Three carbon films read 0.8 to 1.5 at room temperature, and 0.4 to 0.9 at 100 K.", "cautions": ["Some of these results are doubtful; see the notes after them."], "at_300_k_w_per_m_k": 0.668, "along_x_y_and_z_at_300_k_w_per_m_k": [0.678, 0.574, 0.751], "by_temperature_w_per_m_k": {"100 K": 0.405, "150 K": 0.53, "200 K": 0.6, "250 K": 0.642, "300 K": 0.668, "400 K": 0.696, "500 K": 0.711, "600 K": 0.719}, "notes_on_the_results": {"cautions": ["In this cell, halving or doubling the Gaussian changes the value at 100 K by 13%."]}}, "run_times": ["r²SCAN+rVV10 relaxation, perturbation theory and Allen–Feldman sums in our DFT code (112 atoms): 1,795 s on 16 vCPUs (AMD EPYC)."]}